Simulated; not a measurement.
{"formula": "Sn2Nb2O7", "space_group": "C2/m", "property": "quasiparticle band gap", "method": {"name": "G₀W₀ from r²SCAN, without phonons or spin–orbit coupling, but for the values that name the coupling", "program": "dft", "known_error": "In our tests on 47 oxides of early transition metals, G₀W₀ from r²SCAN was nearly always too wide: by 0.3 eV on average against ten band gaps, and by 1.2 against 37 edges of absorption. With Ti, V or Cr that is probably partly because our basis is incomplete."}, "notes": ["For the gap with spin–orbit coupling, each band edge is moved as the coupling moves it in r²SCAN.", "Excitons absorb light below this gap: by some tens of meV in a covalent semiconductor, by up to several tenths of an eV in an oxide, and by 1 to 4 eV where molecular ions or separate groups, such as NO₂⁻ or VO₄³⁻, hold them.", "The DFT code gives the quasiparticle levels, and our own scripts extrapolate them in plane waves and k-points and interpolate them onto a denser mesh of k-points.", "Coordinates of k are in the reciprocal axes of the conventional cell."], "values": {"band_gap_eV": 3.11, "gap_type": "indirect", "valence_top_at": "zone-boundary point k = (0, 0, 0.5)", "conduction_bottom_at": "near k = (0.38, 0, 0.2)", "least_direct_gap_eV": 3.34, "least_direct_gap_at": "near k = (0.41, 0, 0.35)", "numerical_error_eV": 0.06, "quasiparticle_weight_at_valence_top": 0.78, "quasiparticle_weight_at_conduction_bottom": 0.78, "gap_between_the_same_states_in_r²SCAN_eV": 1.92, "gap_between_the_same_states_with_bare_exchange_eV": 9.4, "band_gap_with_spin_orbit_eV": 3.1, "least_direct_gap_with_spin_orbit_eV": 3.33}, "measured": ["Measured on Sn2Nb2O7 (pyrochlore, Fd-3m): band gap 2.4 eV."], "structure": {"cell": {"a": 8.043, "b": 7.209, "c": 5.433, "beta": 93.94}, "sites": [["Sn", "4g", 0, 0.2641, 0], ["Nb", "4i", 0.2417, 0, 0.5007], ["O", "2c", 0, 0, 0.5], ["O", "4i", 0.3871, 0, 0.7972], ["O", "8j", 0.1977, 0.3111, 0.7021]], "relaxed_in": "r²SCAN", "starting_structure": "a calculated one from the Alexandria database"}, "ground_state": {"method": "r²SCAN", "program": "dft", "energy_above_hull_meV_per_atom": 100, "band_gap_eV": 1.92, "band_gap_with_spin_orbit_eV": 1.91, "magnetic_order": "none"}, "notes_on_the_results": {"notes": ["On 32 k-points, with the screening and the empty bands cut off at 100 eV, G₀W₀'s gap is an unconverged 3.05 eV. Extrapolating the mesh, from 16 and 32 points, changes that by 0.00 eV. Extrapolating the basis, by runs with harder PAW files and cutoffs of up to 260 eV on a coarser mesh, and by a remainder that is fitted to higher cutoffs in small cells, changes it by +0.06 eV. An edge lies between the mesh's points, where the correction is interpolated. The numerical error is about ±0.06 eV, mostly from the basis.", "Spin–orbit coupling changes r²SCAN's gap by under 0.02 eV."]}, "run_times": {"this_property": ["G₀W₀@r²SCAN quasiparticle energies with their ground state, 5 runs (11 atoms): from 7 s (6 k-points, 405 bands, 100 eV screening cutoff) to 24 s (6 k-points, 812 bands, 165 eV screening cutoff) on 4 vCPUs (AMD EPYC), summing to 80 s.", "G₀W₀@r²SCAN quasiparticle energies with their ground state (11 atoms, 6 k-points, 1,552 bands, 260 eV screening cutoff): 24 s on 16 vCPUs (AMD EPYC).", "r²SCAN single point with band energies, 2 runs (11 atoms, 72 k-points): 10 s (bands at 3 k-points) and 12 s (bands at 11 k-points) on 4 vCPUs (AMD EPYC).", "r²SCAN+SOC single point with band energies (11 atoms, 72 k-points, with a search for the band edges over many further k-points): 12 s on 16 vCPUs (AMD EPYC).", "Together these used 16 vCPU-minutes."]}}